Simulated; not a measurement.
{"formula": "CsBaCuF6", "space_group": "C2/m", "property": "Bader charges", "method": {"name": "r²SCAN, with Bader's analysis of the density", "program": "our DFT code", "known_error": "In our tests on over 100 crystals, our DFT code's and VASP's mean charges of an element differed by 0.01 e in the median, and by about 0.3 e at most, in perchlorates, where our DFT code's match a calculation with all the electrons."}, "notes": ["Sites are numbered by element in the order of the structure's list, and are given only where an element's atoms differ by 0.05 e or more.", "A Bader charge is not an oxidation state: in a salt it's usually smaller, and in an alloy it also counts how the atoms share the space.", "Our own script averages the atoms' charges, and gives any maximum of the density on a bond between two like atoms of a non-metal or metalloid to those atoms.", "The remaining notes are on the crystal's structure and ground state.", "r²SCAN can choose the wrong magnetic order, or give one to a crystal that really has none."], "caution": "The crystal's structure or ground state is in some doubt; see the notes after the results.", "structure": {"cell": {"a": 12.484, "b": 8.324, "c": 7.999, "beta": 125.43}, "sites": [["Cs", "4i", 0.3384, 0, 0.5555], ["Ba", "4e", 0.25, 0.25, 0], ["Cu", "2a", 0, 0, 0], ["Cu", "2c", 0, 0, 0.5], ["F", "4i", 0.0706, 0, 0.8428], ["F", "4i", 0.3809, 0, 0.1772], ["F", "8j", 0.1224, 0.1502, 0.592], ["F", "8j", 0.1231, 0.1635, 0.1656]], "relaxed_in": "r²SCAN", "starting_structure": "a calculated one from the Alexandria database"}, "values": {"mean_charges_e": {"Cs": 0.94, "Ba": 1.73, "Cu": 1.68, "F": -0.72}, "charges_of_unlike_sites_e": {"Cu1": 1.74, "Cu2": 1.61, "F1": -0.74, "F2": -0.86, "F3": -0.64, "F4": -0.73}, "mean_basin_volumes_Å3": {"Cs": 36.4, "Ba": 24.9, "Cu": 7.6, "F": 16.0}}, "ground_state": {"method": "r²SCAN", "program": "our DFT code", "energy_above_hull_meV_per_atom": 49, "magnetic_order": "antiferromagnetic", "kind_of_order_is_decided_in_this_method": false}, "notes_on_the_results": {"notes": ["The basins leave out 3% of the cell, where the density is under 0.001 electrons per bohr³.", "The remaining notes are on the crystal's structure and ground state.", "The magnetic order is undecided, since the lowest states are too close to rank with confidence. The spins lie 7.5 Å or more apart and hardly couple, so they would be paramagnetic at all but the lowest temperatures.", "The gap depends on the order: in r²SCAN and on the same k-points, another state, with a net moment of 1.0 μB per formula unit, has a gap that is 0.13 eV narrower.", "Without a U, the gap in r²SCAN of a compound with moments on an open d shell can be several times too narrow."]}, "run_times": {"this_property": ["Our DFT code, r²SCAN single point with Bader charges (36 atoms, 64 k-points, spin-polarised): 51 s on 16 vCPUs (Intel Xeon)."]}}